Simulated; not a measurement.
{"formula": "Cs2BaPb2Se4", "space_group": "C2/m", "property": "orbital make-up of the electronic states", "method": {"name": "r²SCAN+rVV10, with Löwdin's projections of the states", "program": "our DFT code", "known_error": "In our tests on 61 crystals, our DFT code and VASP agreed within 0.05 eV on a centre and 1 point on a share nine times in ten, but another choice of orbitals often changes a share by 10 to 60% of itself, and typically moves a centre by 0.1 eV, or by 0.3 for an early metal's d and 0.7 for a metal's p."}, "notes": ["Our DFT code projects the states on free atoms' orbitals, made orthogonal by Löwdin's method, and our own script averages over energy, so counts and shares are approximate.", "A shell's centre is the mean energy of the middle 80% of its filled states, over all its element's atoms, and its marks are the means around their 10% and 90% points. Its count includes its share of the bonds, so a formally empty shell has one too.", "Energies are from the valence-band top, and states are counted down to −17 eV. A shell may have gaps between its marks, so its centre is a mean and needn't be a level. Weight in a distant band can pull a mark far out, and the centre too.", "The shares of the highest filled and the lowest empty state are means over any states that are degenerate with them. Those within 0.3 eV can differ, since a flatter band nearby can outweigh that state.", "The rest of the states lies in shells that aren't named, such as most elements' outer s, or in no orbital, as between the atoms. Most metals' empty p shells aren't projected on, so their neighbours' counts and shares take in part of that weight.", "The empty d shell of Ba is projected on for the shares, and not for the counts.", "The empty d shell of Cs isn't projected on, so the other atoms' shares take in part of that weight.", "The d shell of Ba is wide enough to take in part of the neighbours' states, so its weight in the filled states can be too high.", "These states are calculated without spin–orbit coupling, which would split Ba 5p, Cs 5p, Pb 6p and Se 4p.", "The remaining notes are on the crystal's structure and ground state.", "With spin–orbit coupling a gap in r²SCAN+rVV10 is usually too narrow, so it needn't be nearer the real one than the gap without."], "caution": "The crystal's structure or ground state is in some doubt; see the notes after the results.", "values": {"filled_shells": {"Cs 5p": {"electrons_per_atom": 6.0, "centre_eV": -8.47, "lower_mark_eV": -8.7, "upper_mark_eV": -8.1}, "Ba 5p": {"electrons_per_atom": 6.0, "centre_eV": -12.32, "lower_mark_eV": -13.0, "upper_mark_eV": -11.3}, "Pb 6s": {"electrons_per_atom": 1.8, "centre_eV": -7.42, "lower_mark_eV": -10.6, "upper_mark_eV": -2.5}, "Pb 6p": {"electrons_per_atom": 1.9, "centre_eV": null, "lower_mark_eV": null, "upper_mark_eV": -1.0}, "Se 4p": {"electrons_per_atom": 4.9, "centre_eV": -1.46, "lower_mark_eV": -3.3, "upper_mark_eV": -0.6}}, "shares_within_0.3_eV_of_the_valence_band_top_percent": {"Se 4p": 72, "Pb 6s": 16, "Pb 6p": 6, "Ba 5d": 3, "the rest": 3}, "shares_within_0.3_eV_of_the_conduction_band_bottom_percent": {"Pb 6p": 58, "Se 4p": 20, "Pb 6s": 8, "Ba 5d": 1, "the rest": 13}, "shares_of_the_highest_filled_state_percent": {"Se 4p": 76, "Pb 6s": 17, "Pb 6p": 4, "Ba 5d": 1, "the rest": 3}, "shares_of_the_lowest_empty_state_percent": {"Pb 6p": 60, "Se 4p": 13, "Pb 6s": 7, "Ba 5d": 2, "the rest": 17}}, "structure": {"cell": {"a": 19.111, "b": 4.379, "c": 9.085, "beta": 118.28}, "sites": [["Cs", "4i", 0.1177, 0, 0.5464], ["Ba", "2a", 0, 0, 0], ["Pb", "4i", 0.3099, 0, 0.9605], ["Se", "4i", 0.1906, 0, 0.2433], ["Se", "4i", 0.4609, 0, 0.219]], "relaxed_in": "r²SCAN+rVV10", "starting_structure": "a calculated one from the Alexandria database"}, "ground_state": {"method": "r²SCAN+rVV10", "program": "our DFT code", "energy_above_hull_meV_per_atom": 12, "magnetic_order": "none"}, "notes_on_the_results": {"notes": ["Part of Pb 6p lies far down, among the s bands, which pull its lower mark down to −11.0 eV, and can pull its centre too, which comes out at −3.08 eV, so neither is given as a value.", "The highest energy at which Cs 5p holds most of the states is −8.20 eV, and the next band begins 0.20 eV above that. The highest energy at which Ba 5p holds most of the states is −12.20 eV, with no empty range between that and the next filled states.", "The remaining notes are on the crystal's structure and ground state.", "Spin–orbit coupling narrows the gap in r²SCAN+rVV10 little, if at all. In our tests on such compounds of Pb, Bi or Po, that gap was typically 20 to 30% narrower than HSE06's, which may itself be too wide."]}, "run_times": {"this_property": ["Our DFT code, r²SCAN+rVV10 single point with density of states, 2 runs (9 atoms, 108 k-points, 1,183-point k-mesh for the density of states): 51 to 55 s each on 16 vCPUs (Intel Xeon).", "Of these, the runs added for the analysis of the shells (methods run: r²SCAN+rVV10) used 15 vCPU-minutes.", "Of these, the runs added for the analysis of the band edges (methods run: r²SCAN+rVV10) used 14 vCPU-minutes.", "A calculation may also rest on runs that weren't added for it."]}}